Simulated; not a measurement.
{"formula": "SrSn3Se4", "space_group": "Cmmm", "property": "surface energy and work function", "of": {"face": "(0 1 0)", "terminations": ["SrSnSe2, with Sn2Se2 at 3.04 Å beneath it as cut", "Sn2Se2, with SrSnSe2 at 3.04 Å beneath it as cut"]}, "method": {"name": "r²SCAN+rVV10 on a slab", "program": "dft", "known_error": "In our r²SCAN tests, work functions were 0.2 eV too low on average and up to 0.7 (37 faces of 16 crystals), and five elements' mean surface energies within 21% of measurement; compounds' are untested."}, "notes": ["The surface stress is rough: in our test on one face of a metal, it went from 0.8 to 1.9 N/m with the mesh and the thickness.", "The cut breaks 8.1 Sn–Se (3.01 to 3.04 Å) and 2.7 Sr–Se (3.06 Å) bonds per nm², for the two new faces together.", "The slab's two sides differ, so its energy and stress are their means, and any pair of numbers is in the order of the terminations.", "The slab is bare and stoichiometric. A learned potential (PET-OMat) chose its cut and starting positions, from which r²SCAN+rVV10 relaxed it, with its middle held. A reconstruction may have been missed, and no other thickness was tried.", "The values leave out spin–orbit coupling.", "The remaining notes are on the crystal's structure and ground state.", "The ground state's two gaps alone don't show whether spin–orbit coupling has inverted the bands."], "caution": "Some of these results are doubtful; see the notes after them.", "structure": {"cell": {"a": 8.596, "b": 12.148, "c": 4.289}, "sites": [["Sr", "2a", 0, 0, 0], ["Sn", "2b", 0.5, 0, 0], ["Sn", "4f", 0.25, 0.25, 0.5], ["Se", "4h", 0.2542, 0, 0.5], ["Se", "4i", 0, 0.2523, 0]], "relaxed_in": "r²SCAN+rVV10", "starting_structure": "a calculated one from the Alexandria database", "slab": {"atoms": 24, "thickness_A": 18.2, "surface_cell": {"a": 4.29, "b": 8.6, "gamma": 90.0}}}, "values": {"mean_surface_energy_J_per_m2": 0.36, "work_function_eV": [2.85, 4.45], "mean_tensile_surface_stress_averaged_over_directions_N_per_m": 0.2, "outer_atoms_move_out_from_slab_middle_A": [{"Sr": -0.02, "Sn": -0.07, "Se": -0.07}, {"Se": -0.02, "Sn": -0.09}]}, "ground_state": {"method": "r²SCAN+rVV10", "program": "dft", "energy_above_hull_meV_per_atom": 63, "magnetic_order": "none"}, "notes_on_the_results": {"notes": ["The atoms of so soft a crystal can stay where the learned potential left them, with forces under the limit, so the outer atoms' moves are unsure.", "Another cut of this face gives 0.39 J/m².", "The remaining notes are on the crystal's structure and ground state.", "Another structure of this formula, one from OQMD in space group Pm, lies 32 meV per atom below the crystal.", "The ground state's bands, in r²SCAN+rVV10, touch or overlap only slightly, and that functional can close a real gap."]}, "run_times": {"this_property": ["The learned potential PET-OMat, first guess at the structure, which DFT may not use (8 atoms): 13 s on 4 vCPUs (AMD EPYC).", "The learned potential PET-OMat, screening and relaxations of candidate slabs, 3 runs (at most 112 atoms): from 21 s (1 face) to 2.0 min (13 faces) on 16 vCPUs (Intel Xeon), summing to 2.8 min.", "r²SCAN+rVV10 relaxation in a fixed cell, 4 runs (cell with vacuum): from 25 s (24 atoms, 45 k-points, 5 steps) to 87 s (32 atoms, 25 k-points, 5 steps) on 16 vCPUs, summing to 3.3 min.", "r²SCAN+rVV10 single point, 7 runs: from 12 s (8 atoms, 1,078 k-points) to 90 s (24 atoms, 91 k-points, cell with vacuum) on 16 vCPUs, summing to 4.7 min.", "r²SCAN+rVV10 single point with band energies, 3 runs (cell with vacuum): from 49 s (32 atoms, 49 k-points, bands at 13 k-points) to 72 s (32 atoms, 56 k-points, bands at 16 k-points) on 16 vCPUs (AMD EPYC), summing to 3.0 min.", "Together these used 3.7 vCPU-hours.", "These runs were for 4 cuts of its faces together."]}}